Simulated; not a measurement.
{"formula": "RhPdZn2", "space_group": "Fm-3m", "property": "optical response and colour of a metal", "method": {"name": "r²SCAN", "program": "dft", "known_error": "In our tests on 21 metals, its reflectance near 633 nm missed the measured one by 4 percentage points in the median, but by 19 to 28 in copper, TiN and AuAl₂, and in an earlier test by 38 in VN."}, "notes": ["The spectrum is that of independent particles, without local fields or spin–orbit coupling. The free electrons' damping isn't calculated, but taken as 0.1 eV. The transitions between bands are smeared by 0.1 eV, and their lifetimes, which would smooth peaks and dips, are left out.", "A reflectance is a flat surface's at normal incidence, and the colour is that of its mirror reflection in daylight. They and ε are means over polarisations. The film is free-standing and has that mean ε, and the sunlight is AM1.5G. The sphere is far smaller than the wavelength, and a value for a range is a mean over photon energy. The dip is the lowest clear local minimum from 390 to 750 nm, and its place is only rough.", "The lowest plasmon is taken as the first energy at which ε₁ rises through zero with an ε₂ under 2, or under 5 if that zero is sharp. The strongest peak of energy loss can lie far higher. Over 8 eV ε₁ often grazes zero, so the plasmon can be many eV wide, and another zero could have counted. Its energy hasn't been tested against measurement."], "values": {"unscreened_plasma_energy_of_free_electrons_eV": 5.65, "lowest_plasmon_eV": 19.0, "interband_onset_eV": null, "reflectance_percent": {"450 nm": 48, "550 nm": 56, "633 nm": 52, "650 nm": 53}, "permittivity_at_633_nm": {"ε1": -0.62, "ε2": 18}, "dip_in_reflectance": {"wavelength_nm": 610, "reflectance_percent": 52}, "interband_ε2": {"0.5 eV": 15, "0.75 eV": 17, "1 eV": 19, "1.25 eV": 22, "1.5 eV": 21, "2 eV": 17, "3 eV": 11, "5 eV": 4.8}, "plasmonic_quality_−ε1/ε2_at_633_nm": 0.04, "colour_CIELAB": {"L*": 79, "a*": -4, "b*": 5, "C*": 7}, "sunlight_absorbed_by_an_opaque_piece_percent": 42, "daylight_through_a_10_nm_film_percent": 25, "absorption_of_a_small_sphere_in_water_um2_per_um3": {"400 to 700 nm": 18, "700 to 1350 nm": 6.6}, "mean_interband_ε2_from_800_to_2500_nm": 19}, "structure": {"cell": {"a": 6.005}, "sites": [["Rh", "4a", 0, 0, 0], ["Pd", "4b", 0.5, 0.5, 0.5], ["Zn", "8c", 0.25, 0.25, 0.25]], "relaxed_in": "r²SCAN", "starting_structure": "a calculated one from the Alexandria database"}, "ground_state": {"method": "r²SCAN", "program": "dft", "energy_above_hull_meV_per_atom": 7, "magnetic_order": "none"}, "notes_on_the_results": {"notes": ["The mean ε₁ first rises through zero at 2.07 eV, but with an ε₂ of 18 that is too damped to count as a plasmon. The lowest zero that is sharp, or has little loss, is the plasmon at 19.00 eV.", "Up to 8 eV, the mean ε₂ of the transitions between bands has local peaks of 22 at 1.4 eV and 8.8 at 5.4 eV. It is already over 1 at 0.3 eV, the lowest energy that is looked at, so no onset is given. A clear window, in which it stays under 1 just above the plasmon, is looked for only where the plasmon lies under 5 eV.", "Between 0.5 and 5 eV, a small sphere of it in water absorbs with its most prominent peak at 4.36 eV, where its cross-section for each volume is 67 μm² per μm³ and ε is −0.59 + 5.3i. The sphere's plasmon needs ε₁ near −3.5 and a small ε₂.", "The remaining notes are on the crystal's structure and ground state.", "The crystal lies 7 meV per atom above another structure of this formula, one from OQMD in space group P4/mmm."]}, "run_times": {"this_property": ["r²SCAN single point with independent-particle optics (4 atoms, 10×10×10 k-mesh, 59 bands, k·p interpolation between the k-points): 22 s on 4 vCPUs (AMD EPYC)."]}}